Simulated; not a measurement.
{"formula": "KBaVO4", "space_group": "Pnma", "property": "electric field gradients and quadrupole couplings", "method": {"name": "r²SCAN", "program": "dft", "known_error": "In our tests on 74 crystals, 83 quadrupole couplings of various elements lay typically 10% from the measured ones, and within 25% four times in five, though small ones can be far off."}, "notes": ["The gradients are for atoms at rest. Vzz is the tensor's principal value of largest size. A coupling is the size of eQVzz/h, for the isotope's tabulated quadrupole moment Q (Stone, IAEA, INDC(NDS)-0833, 2021). A site's number counts its element's sites in the structure's order.", "The remaining notes are on the crystal's structure and ground state.", "In a chromate or an alkali metal's vanadate, the gap in r²SCAN can be too wide, as four were by 15 to 23% in our tests."], "caution": "Some of these results are doubtful; see the notes after them.", "structure": {"cell": {"a": 7.772, "b": 5.887, "c": 10.393}, "sites": [["K", "4c", 0.1607, 0.25, 0.0768], ["Ba", "4c", 0.4932, 0.25, 0.8051], ["V", "4c", 0.2304, 0.25, 0.4177], ["O", "4c", 0.0114, 0.25, 0.4238], ["O", "4c", 0.308, 0.25, 0.5726], ["O", "8d", 0.2015, 0.5104, 0.8398]], "relaxed_in": "r²SCAN", "starting_structure": "a measured one from the Crystallography Open Database"}, "values": {"sites": {"K": {"Vzz_1e21_V_per_m2": 0.89, "asymmetry": 0.24, "isotope": "39K", "quadrupole_coupling_size_MHz": 1.29, "highest_NQR_line_MHz": 0.652}, "Ba": {"Vzz_1e21_V_per_m2": -11.6, "asymmetry": 0.8, "isotope": "137Ba", "quadrupole_coupling_size_MHz": 66.4, "highest_NQR_line_MHz": 36.6}, "V": {"Vzz_1e21_V_per_m2": -0.8, "asymmetry": 0.98, "isotope": "51V", "quadrupole_coupling_size_MHz": 1.01, "highest_NQR_line_MHz": 0.194}, "O1": {"Vzz_1e21_V_per_m2": 0.63, "asymmetry": 0.01, "isotope": "17O", "quadrupole_coupling_size_MHz": 0.393, "highest_NQR_line_MHz": 0.118}, "O2": {"Vzz_1e21_V_per_m2": 1.13, "asymmetry": 0.28, "isotope": "17O", "quadrupole_coupling_size_MHz": 0.699, "highest_NQR_line_MHz": 0.206}, "O3": {"Vzz_1e21_V_per_m2": 0.91, "asymmetry": 0.69, "isotope": "17O", "quadrupole_coupling_size_MHz": 0.561, "highest_NQR_line_MHz": 0.156}}}, "ground_state": {"method": "r²SCAN", "program": "dft", "energy_above_hull_meV_per_atom": 0, "magnetic_order": "none"}, "notes_on_the_results": {"notes": ["By Löwdin's projections, V's d orbitals hold 3.35 electrons, and dxy + dx²−y² − (dxz + dyz)/2 − dz² is 0.00, with z along the axis of Vzz. These counts move charge from anions to cations, so they compare only between sites with like neighbours, and to about 0.03 electron. A positive imbalance makes Vzz more positive, but uneven p orbitals, which aren't counted, often outweigh it.", "Where the asymmetry is near 1, Vzz's sign and axis say little."]}, "run_times": {"this_property": ["r²SCAN single point with electric field gradients (28 atoms, 80 k-points): 13 s on 16 vCPUs (AMD EPYC).", "r²SCAN single point (28 atoms, 80 k-points): 20 s on 16 vCPUs (AMD EPYC).", "Together these used 8.8 vCPU-minutes."]}}